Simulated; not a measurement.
{"material": "amorphous In₅₉Sn₂₄Si₁₇ oxide", "family": "amorphous oxide semiconductors", "design": {"base": "In", "second": "Sn", "second_percent": 24, "third": "Si", "third_percent": 17, "fourth": null, "fourth_percent": 0}, "nominal_atomic_percent": {"In": 21.81, "O": 63.03, "Si": 6.28, "Sn": 8.87}, "method": "One cell of this glass, which learned potentials quenched from the melt and DFT then relaxed. One cell's values scatter about the glass's. Springs kept the hot anions from pairing. So fast a quench leaves more disorder than a real glass has, and the composition may really crystallise or unmix. VASP then calculated the cells in r²SCAN+rVV10 at one k-point, without spin. A cell counts as relaxed if no force is over 0.15 eV/Å. A learned potential proposes how the ions follow a strain or a field, and directions in which it slides are pinned. That can leave one cell's modulus a fifth too high. The moduli are Voigt's averages, an upper bound. Neighbours are counted within 1.32 times the cation's usual distance to its three nearest anions, and their means are over the cations. The mean bond length averages each kind of bond's median. The formation energy is from the elements' crystals and molecules, whose runs had their own cutoff and k-meshes, with no correction. The electrons' responses are plain r²SCAN's. ε∞ is from our DFT code, by perturbation theory on a 3×3×3 mesh, with the cells as VASP had relaxed them. The ions' part of κ is VASP's, with Born charges from a finite field at one k-point. The spectrum is VASP's, of independent electrons on a 3×3×3 mesh, with the empty bands raised by HSE06's shift. Tauc's line is fitted where α is 30,000 to 200,000 per cm, and no gap is given where it ends well below the cells' lowest transitions. The index is at 633 nm, from our DFT code's ε∞, with that spectrum's dispersion.", "check_against_measurements": {"summary": "Against measurements on dense films and bulk glasses of oxides and oxynitrides, this method's mean error, and its root-mean-square error in a change, were: density 1% low and 5% (45 cases); Young's modulus 18% low and 21% (29 cases); index 1% high and 3% (34 cases); dielectric constant κ 3% low and 37% (76 cases); Tauc gap 13% low and 23% (31 cases, and 1 with no value). Over amorphous materials of all sorts, they were 1% high and 2% for 50 bond lengths, and 1% high and 13% for 53 coordination numbers. No formation energy or thermal conductivity was compared. Those cases had ε∞ from VASP's finite field at one k-point, so the index and κ with our DFT code's ε∞ haven't been compared with measurements.", "properties": {"density": {"bar": "met", "least_change_taken_as_resolved": "12%"}, "Young's modulus": {"bar": "missed, with an error in a change of 21% (23% among films), against a bar of 11% and 64% for predicting no change", "least_change_taken_as_resolved": "26%"}, "refractive index": {"bar": "missed, with an error in a change of 4.1% among films, against a bar of 3.5% and 19% for predicting no change", "least_change_taken_as_resolved": "7%"}, "dielectric constant κ": {"bar": "missed, with an error in a change of 37% (45% among films), against a bar of 15% and 90% for predicting no change", "least_change_taken_as_resolved": "57%"}, "mean bond length": {"bar": "missed, with an error in a change of 2.7% among films, against a bar of 2% and 22% for predicting no change", "least_change_taken_as_resolved": "4%"}, "mean coordination number": {"bar": "missed, with an error in a change of 13% (15% among films), against a bar of 10% and 69% for predicting no change", "least_change_taken_as_resolved": "17%"}}}, "atoms_in_the_cell": {"In": 22, "O": 65, "Si": 7, "Sn": 9}, "density_g_per_cm3": 6.083, "youngs_modulus_gpa": 104.063, "mean_coordination": 5.447, "mean_bond_length_angstrom": 2.07, "formation_energy_ev_per_atom": -2.011, "static_dielectric_constant": 14.42, "refractive_index": 2.041, "bulk_modulus_gpa": 112.663, "shear_modulus_gpa": 38.655, "electronic_dielectric_constant": 3.985, "hse06_gap_between_levels_at_gamma_ev": 2.458, "failures": [], "structure_from_the_learned_potential": {"cubic_cell_side_angstrom": 10.982, "positions_angstrom": {"In": [[2.503, 7.275, 1.51], [2.026, 7.308, 8.441], [1.051, 3.22, 5.592], [5.612, 10.313, 3.154], [4.704, 1.871, 8.998], [8.048, 6.441, 10.171], [4.269, 9.798, 10.403], [9.337, 1.05, 6.728], [9.724, 10.217, 2.063], [3.705, 4.658, 3.422], [5.912, 2.24, 5.99], [4.133, 7.734, 5.216], [1.186, 7.019, 4.761], [10.156, 1.369, 10.192], [6.808, 8.922, 7.614], [7.059, 7.247, 2.86], [5.696, 4.498, 0.338], [9.507, 4.812, 4.298], [3.767, 2.006, 1.125], [1.679, 0.039, 8.07], [0.828, 2.497, 2.263], [1.618, 3.43, 9.493]], "O": [[2.647, 6.714, 6.451], [5.152, 0.274, 4.965], [5.395, 8.296, 3.639], [8.075, 9.142, 3.263], [7.305, 7.844, 5.741], [5.691, 2.825, 1.52], [9.473, 7.923, 9.336], [5.485, 0.601, 7.432], [6.404, 9.259, 9.641], [1.406, 1.665, 4.187], [0.291, 0.335, 6.518], [2.976, 4.035, 5.182], [1.819, 3.743, 7.484], [3.545, 3.114, 10.289], [8.737, 4.471, 9.437], [1.001, 9.136, 8.598], [2.686, 3.52, 2.09], [7.476, 7.807, 0.709], [10.074, 6.013, 0.485], [1.106, 10.19, 2.797], [10.142, 8.383, 1.238], [7.201, 3.801, 7.247], [7.918, 3.418, 3.124], [0.67, 1.643, 8.859], [9.133, 6.568, 2.991], [2.934, 0.121, 6.345], [6.524, 2.93, 9.697], [5.836, 5.906, 9.761], [1.445, 7.344, 10.646], [5.231, 0.802, 10.858], [5.117, 5.985, 6.282], [0.72, 6.861, 2.586], [2.735, 9.358, 0.916], [4.569, 3.14, 7.325], [0.41, 6.075, 8.201], [3.969, 6.142, 0.476], [1.867, 1.003, 1.022], [9.064, 5.51, 6.306], [3.326, 5.549, 8.894], [3.74, 0.216, 2.506], [8.617, 2.276, 0.305], [7.143, 0.765, 2.692], [10.368, 4.006, 2.475], [3.963, 7.949, 9.394], [7.654, 5.065, 0.815], [5.473, 3.411, 4.315], [7.258, 5.419, 4.413], [9.988, 1.277, 2.296], [7.962, 10.524, 0.43], [0.161, 3.19, 0.027], [8.462, 10.029, 6.919], [2.092, 8.919, 4.973], [5.609, 9.486, 1.107], [7.662, 6.915, 8.074], [10.364, 7.969, 5.841], [0.459, 5.118, 4.904], [4.853, 9.166, 6.691], [3.115, 6.666, 3.53], [9.933, 10.62, 4.371], [5.67, 5.263, 2.523], [8.731, 1.961, 8.504], [9.908, 2.71, 5.182], [7.695, 1.311, 5.439], [10.65, 10.536, 0.001], [3.357, 0.195, 9.219]], "Si": [[4.524, 10.75, 6.37], [10.259, 6.873, 1.853], [6.562, 4.233, 3.472], [7.801, 3.334, 8.718], [2.34, 10.643, 1.849], [6.948, 9.26, 0.206], [4.307, 6.438, 9.885]], "Sn": [[8.814, 9.085, 5.148], [1.183, 10.728, 4.803], [9.418, 4.115, 0.693], [7.087, 5.785, 6.445], [8.726, 1.655, 3.779], [0.03, 8.699, 10.341], [9.812, 6.919, 7.524], [6.934, 1.369, 0.764], [3.501, 4.802, 6.938]]}}, "structure_relaxed_by_dft": {"cubic_cell_side_angstrom": 10.966, "positions_angstrom": {"In": [[2.499, 7.258, 1.507], [2.024, 7.297, 8.43], [1.052, 3.215, 5.593], [5.604, 10.283, 3.155], [4.694, 1.867, 8.992], [8.034, 6.429, 10.147], [4.264, 9.787, 10.398], [9.317, 1.05, 6.73], [9.713, 10.209, 2.051], [3.712, 4.652, 3.416], [5.9, 2.239, 5.979], [4.137, 7.715, 5.212], [1.191, 7.002, 4.751], [10.149, 1.376, 10.191], [6.8, 8.913, 7.609], [7.042, 7.22, 2.841], [5.675, 4.474, 0.311], [9.494, 4.802, 4.296], [3.762, 2.003, 1.138], [1.669, 0.051, 8.069], [0.82, 2.507, 2.261], [1.614, 3.459, 9.486]], "O": [[2.643, 6.707, 6.446], [5.143, 0.271, 4.957], [5.394, 8.27, 3.644], [8.057, 9.123, 3.247], [7.292, 7.825, 5.728], [5.69, 2.825, 1.543], [9.452, 7.933, 9.313], [5.481, 0.593, 7.43], [6.395, 9.255, 9.631], [1.404, 1.661, 4.185], [0.279, 0.322, 6.515], [2.975, 4.025, 5.171], [1.817, 3.742, 7.475], [3.548, 3.121, 10.289], [8.732, 4.472, 9.408], [1.004, 9.124, 8.582], [2.675, 3.519, 2.091], [7.472, 7.789, 0.704], [10.045, 6.009, 0.476], [1.082, 10.177, 2.792], [10.134, 8.375, 1.238], [7.199, 3.788, 7.219], [7.916, 3.392, 3.104], [0.669, 1.665, 8.844], [9.116, 6.565, 2.993], [2.927, 0.117, 6.341], [6.502, 2.946, 9.671], [5.835, 5.906, 9.734], [1.442, 7.322, 10.63], [5.231, 0.805, 10.855], [5.115, 5.967, 6.271], [0.72, 6.839, 2.581], [2.719, 9.343, 0.907], [4.565, 3.135, 7.321], [0.406, 6.055, 8.208], [3.969, 6.133, 0.473], [1.859, 1.011, 1.023], [9.064, 5.502, 6.302], [3.324, 5.54, 8.883], [3.726, 0.202, 2.509], [8.588, 2.286, 0.284], [7.137, 0.75, 2.704], [10.358, 4.027, 2.472], [3.958, 7.949, 9.379], [7.627, 5.05, 0.807], [5.464, 3.391, 4.297], [7.252, 5.386, 4.406], [9.972, 1.289, 2.274], [7.967, 10.51, 0.434], [0.16, 3.199, 0.035], [8.448, 10.012, 6.906], [2.091, 8.909, 4.951], [5.609, 9.472, 1.115], [7.644, 6.907, 8.061], [10.348, 7.962, 5.82], [0.46, 5.111, 4.904], [4.847, 9.143, 6.683], [3.118, 6.658, 3.523], [9.899, 10.625, 4.358], [5.667, 5.261, 2.511], [8.714, 1.952, 8.503], [9.895, 2.708, 5.175], [7.681, 1.309, 5.44], [10.658, 10.525, 10.958], [3.349, 0.197, 9.213]], "Si": [[4.517, 10.73, 6.366], [10.241, 6.863, 1.85], [6.555, 4.208, 3.446], [7.791, 3.331, 8.7], [2.319, 10.626, 1.844], [6.95, 9.246, 0.209], [4.307, 6.436, 9.865]], "Sn": [[8.792, 9.072, 5.131], [1.186, 10.715, 4.805], [9.398, 4.112, 0.697], [7.085, 5.772, 6.432], [8.725, 1.638, 3.783], [0.032, 8.683, 10.324], [9.806, 6.915, 7.512], [6.93, 1.364, 0.789], [3.501, 4.794, 6.926]]}}, "run_times": ["r²SCAN response to a field in our DFT code, 4 runs (100 to 103 atoms): 30 to 34 s each on one H100."]}